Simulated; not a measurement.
{"formula": "MgRh2O4", "space_group": "Fd-3m", "property": "shifts of the vibrations at Γ with pressure", "method": {"name": "harmonic modes at Γ, from force constants by perturbation theory in r²SCAN, in cells with 2% less and more volume, with the shape and atoms relaxed", "program": "The DFT code, with our own scripts for the modes and their slopes", "known_error": "In our tests on 14 insulators without moments, half of 62 measured slopes, all under 10 cm⁻¹ per GPa, were met within 0.4, and nine in ten within 1.1."}, "notes": ["A Grüneisen parameter is −d ln ν/d ln V, and a slope is that times the frequency over the bulk modulus, both at zero pressure and 0 K.", "Polar modes are taken at their transverse frequencies.", "In our tests, two codes' Grüneisen parameters differed by up to 0.15 for lines above 170 cm⁻¹, and mostly by up to 0.4 for those from 90 to 150, and none under 90 was compared.", "The remaining notes are on the crystal's structure and ground state.", "In our tests on compounds of Rh, Ir, Pd, Pt or Au with oxygen or a halogen, the gap in r²SCAN was typically 30 to 50% narrower than HSE06's, which may itself be too wide."], "caution": "The crystal's structure or ground state is in some doubt; see the notes after the results.", "values": {"highest_mode_slope_cm-1_per_GPa": 4.8, "highest_mode_gruneisen_parameter": 1.46, "least_gruneisen_parameter_of_modes_from_50_cm-1": -0.15, "modes": [{"frequency_cm-1": 178, "symmetry": "T2u", "allowed_in": "neither Raman nor infrared", "gruneisen_parameter": -0.15, "slope_cm-1_per_GPa": -0.1, "kinetic_energy_and_motion": "Rh 85%"}, {"frequency_cm-1": 244, "symmetry": "T1u", "allowed_in": "infrared", "gruneisen_parameter": 0.47, "slope_cm-1_per_GPa": 0.6, "kinetic_energy_and_motion": "Rh 56%, Mg 32%"}, {"frequency_cm-1": 287, "symmetry": "Eu", "allowed_in": "neither Raman nor infrared", "gruneisen_parameter": 0.73, "slope_cm-1_per_GPa": 1.1, "kinetic_energy_and_motion": "Rh 96%"}, {"frequency_cm-1": 289, "symmetry": "T2g", "allowed_in": "Raman", "gruneisen_parameter": 1.1, "slope_cm-1_per_GPa": 1.7, "kinetic_energy_and_motion": "Mg 80%, O 20%"}, {"frequency_cm-1": 346, "symmetry": "T1u", "allowed_in": "infrared", "gruneisen_parameter": 1.53, "slope_cm-1_per_GPa": 2.8, "kinetic_energy_and_motion": "Mg 53%, Rh 47%"}, {"frequency_cm-1": 384, "symmetry": "A2u", "allowed_in": "neither Raman nor infrared", "gruneisen_parameter": 1.01, "slope_cm-1_per_GPa": 2.0, "kinetic_energy_and_motion": "Rh 99%"}, {"frequency_cm-1": 446, "symmetry": "Eu", "allowed_in": "neither Raman nor infrared", "gruneisen_parameter": 1.12, "slope_cm-1_per_GPa": 2.6, "kinetic_energy_and_motion": "O 96%; stretches Rh–O"}, {"frequency_cm-1": 457, "symmetry": "T2u", "allowed_in": "neither Raman nor infrared", "gruneisen_parameter": 1.13, "slope_cm-1_per_GPa": 2.7, "kinetic_energy_and_motion": "O 85%; stretches Rh–O"}, {"frequency_cm-1": 468, "symmetry": "T1g", "allowed_in": "neither Raman nor infrared", "gruneisen_parameter": 1.07, "slope_cm-1_per_GPa": 2.7, "kinetic_energy_and_motion": "O 100%; stretches Rh–O"}, {"frequency_cm-1": 473, "symmetry": "Eg", "allowed_in": "Raman", "gruneisen_parameter": 1.04, "slope_cm-1_per_GPa": 2.6, "kinetic_energy_and_motion": "O 100%; stretches Rh–O"}, {"frequency_cm-1": 514, "symmetry": "T1u", "allowed_in": "infrared", "gruneisen_parameter": 1.11, "slope_cm-1_per_GPa": 3.0, "kinetic_energy_and_motion": "O 78%, Rh 21%; stretches Rh–O"}, {"frequency_cm-1": 522, "symmetry": "T2g", "allowed_in": "Raman", "gruneisen_parameter": 1.23, "slope_cm-1_per_GPa": 3.4, "kinetic_energy_and_motion": "O 91%; stretches Rh–O"}, {"frequency_cm-1": 562, "symmetry": "T2g", "allowed_in": "Raman", "gruneisen_parameter": 2.0, "slope_cm-1_per_GPa": 6.0, "kinetic_energy_and_motion": "O 89%; stretches Mg–O and Rh–O"}, {"frequency_cm-1": 568, "symmetry": "T1u", "allowed_in": "infrared", "gruneisen_parameter": 1.73, "slope_cm-1_per_GPa": 5.2, "kinetic_energy_and_motion": "O 88%; stretches Rh–O and Mg–O"}, {"frequency_cm-1": 586, "symmetry": "A2u", "allowed_in": "neither Raman nor infrared", "gruneisen_parameter": 1.48, "slope_cm-1_per_GPa": 4.6, "kinetic_energy_and_motion": "O 99%; stretches Rh–O and Mg–O"}, {"frequency_cm-1": 622, "symmetry": "A1g", "allowed_in": "Raman", "gruneisen_parameter": 1.46, "slope_cm-1_per_GPa": 4.8, "kinetic_energy_and_motion": "O 100%"}], "bulk_modulus_GPa": 188}, "structure": {"origin_choice": 2, "cell": {"a": 8.548}, "sites": [["Mg", "8a", 0.125, 0.125, 0.125], ["Rh", "16d", 0.5, 0.5, 0.5], ["O", "32e", 0.26, 0.26, 0.26]], "relaxed_in": "r²SCAN", "starting_structure": "a measured one from the Crystallography Open Database"}, "ground_state": {"method": "r²SCAN", "program": "dft", "energy_above_hull_meV_per_atom": 0, "magnetic_order": "none"}, "notes_on_the_results": {"notes": ["A separate calculation of its harmonic spectrum, by frozen waves, found no imaginary mode at its own wavevectors.", "The remaining notes are on the crystal's structure and ground state.", "Learned potentials relaxed some other structures of this formula and put them higher, and DFT didn't calculate them, so one may still be lower."]}, "run_times": {"this_property": ["r²SCAN relaxation in a fixed cell, 3 runs (14 atoms, 6×6×6 k-mesh): from 8 s (1 step) to 16 s (3 steps) on 4 vCPUs (AMD EPYC), summing to 39 s.", "r²SCAN DFPT Γ-point phonons with their ground state, 3 runs (14 atoms, 5×5×5 k-mesh): 22 to 23 s each on 16 vCPUs (AMD EPYC), summing to 67 s.", "Together these used 20 vCPU-minutes."]}}